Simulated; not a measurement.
{"series": "the N vacancy in a stack of Si₂N₂O on Si(001), by its depth at interface 1, Si(001) under Si₂N₂O", "what_changes": "its depth, and with it the local bonds and strain, and the potential of any built-in field, which in a glass is an accident of this small cell", "about": "These values are gathered from the members' own records, and the series may have further members that aren't given here. A pair of members is compared in the methods that have both. The methods disagree on it if two put it in opposite orders, each by more than any stated margin, and it's otherwise too close to tell if one is within that margin. Signs are counted likewise. A percentage is null where the mean size is within the margin. Agreement between methods doesn't show that they're right.", "quantities": [{"quantity": "the level +1/0, in eV over the valence edge of Si", "methods_and_checks": ["Plane-wave PAW DFT, with waves that fade out about a cutoff of 510 eV and end at 561, the one k-point (¼, ¼, ¼) and 0.01 eV of Gaussian smearing. The meta-GGA r²SCAN and the screened hybrid HSE06 each relaxed all the atoms, at a fixed lattice. Each cell is a periodic stack of 200 to 350 atoms or so, and a charge's images are corrected for in a model of layered dielectrics. Each charge has the lowest form that a search found near that site with the charge kept at the defect. Where a level lies outside the stack's gap, one of its charges is only metastable, and may lie several eV over a form that gives its carrier to the bands. A layer's band edges are calculated apart, in the same functional on a k-mesh, and lined up by the potential at its inner atoms. They are the bulk material's, and lack a thin layer's confinement, though a monolayer's are those of the lone sheet. A crystal's have r²SCAN's shift from spin–orbit coupling, which nothing else has, and a glass's lie in the tails of its bands. Against 10 measured levels of dangling bonds at Si and SiC under SiO₂, HSE06 was 0.58 eV off on average (28% of the gap). That failed our check, as it did no better between like cases than predicting no change. On Si its +1/0 levels were on average 0.31 eV too low (28%), and its 0/−1 levels 0.13 eV too high (12%). On SiC those of a C adatom over a second-layer C, which may not be the measured centre, were 2.01 eV too high (62%). Against 46 measured levels of main-group defects in bulk crystals, placed in the middle of such stacks' channels, HSE06 gave a value for 43, and was 0.13 eV off on average (7% of the gap). That missed our marks, but beat predicting no change between like cases. Against 24 measured levels of transition metals placed likewise, HSE06 was 0.18 eV off on average (13% of the gap). That passed our check. Against 9 measured levels in insulators, which are less surely assigned, HSE06 gave a value for 7, and was 0.54 eV off on average (8% of the insulator's calculated gap), mostly too low. That missed our marks, but beat predicting no change between like cases. Against 36 measured valence offsets at insulators, HSE06 was 0.73 eV off on average (36% of their size), mostly too low. That missed our marks, but beat predicting no change between like cases. HSE06's isotropic hyperfine couplings were a median of 22% from 9 measured ones. That missed our marks, but beat predicting no change between like cases."], "members": [{"member": "0.2 Å into the Si from interface 1, Si(001) under Si₂N₂O (at N134, which was bonded to three Si)", "note": "In HSE06's charge +1 a neighbouring O has moved into the vacant site and left its own, which makes another defect. So a level between such a charge and another joins two different defects.", "HSE06": 0.65, "HISS": 0.81, "TASK": 0.36, "r²SCAN": 0.34}, {"member": "0.4 Å into the amorphous Si₂N₂O from interface 1, Si(001) under Si₂N₂O (at N128, which was bonded to three Si)", "note": "In HSE06 these two charges are never the lowest together.", "HSE06": 1.56, "HISS": 1.54, "TASK": 1.26, "r²SCAN": 1.08}, {"member": "1.4 Å into the amorphous Si₂N₂O from interface 1, Si(001) under Si₂N₂O (at N159, which was bonded to three Si)", "note": "In HSE06 these two charges are never the lowest together. In HSE06 these atoms have left their sites in the clean stack, by up to 2.5 Å: in charge −1, Si199. The energies and levels of such a charge include that rearrangement.", "HSE06": 1.77, "HISS": 1.99, "TASK": 1.51, "r²SCAN": 1.35}, {"member": "2.4 Å into the amorphous Si₂N₂O from interface 1, Si(001) under Si₂N₂O (at N141, which was bonded to three Si)", "note": "In HSE06 these two charges are never the lowest together. In HSE06's charge +1 a neighbouring O has moved into the vacant site and left its own, which makes another defect. So a level between such a charge and another joins two different defects.", "HSE06": 1.67, "HISS": 1.91, "TASK": 1.39, "r²SCAN": 1.32}, {"member": "3.3 Å into the amorphous Si₂N₂O from interface 1, Si(001) under Si₂N₂O (at N121, which was bonded to three Si)", "note": "In charge +1 the atoms ended in different forms in HSE06 and r²SCAN, so part of their difference is one of structure.", "HSE06": 0.55, "HISS": 0.75, "TASK": 0.01, "r²SCAN": 0.22}, {"member": "4.3 Å into the amorphous Si₂N₂O from interface 1, Si(001) under Si₂N₂O (at N153, which was bonded to three Si)", "HSE06": 0.3, "HISS": 0.52, "TASK": 0.02, "r²SCAN": -0.02}], "agreement": {"margin": 0.05, "HISS against HSE06": {"on_each_member's_sign": {"agree": 6, "disagree": 0}, "on_each_pair's_order": {"agree": 15, "disagree": 0}, "mean_difference": 0.17, "mean_absolute_difference_as_percent_of_the_mean_size": 16.3, "mean_absolute_difference_in_changes_between_members_as_percent_of_their_mean_size": 12.9}, "TASK against HSE06": {"on_each_member's_sign": {"agree": 4, "disagree": 0, "too_close_to_tell": 2}, "on_each_pair's_order": {"agree": 14, "disagree": 0, "too_close_to_tell": 1}, "mean_difference": -0.325, "mean_absolute_difference_as_percent_of_the_mean_size": 30.0, "mean_absolute_difference_in_changes_between_members_as_percent_of_their_mean_size": 12.7}, "r²SCAN against HSE06": {"on_each_member's_sign": {"agree": 5, "disagree": 0, "too_close_to_tell": 1}, "on_each_pair's_order": {"agree": 14, "disagree": 0, "too_close_to_tell": 1}, "mean_difference": -0.368, "mean_absolute_difference_as_percent_of_the_mean_size": 34.0, "mean_absolute_difference_in_changes_between_members_as_percent_of_their_mean_size": 10.1}}}, {"quantity": "the level 0/−1, in eV over the valence edge of Si", "methods_and_checks": ["Plane-wave PAW DFT, with waves that fade out about a cutoff of 510 eV and end at 561, the one k-point (¼, ¼, ¼) and 0.01 eV of Gaussian smearing. The meta-GGA r²SCAN and the screened hybrid HSE06 each relaxed all the atoms, at a fixed lattice. Each cell is a periodic stack of 200 to 350 atoms or so, and a charge's images are corrected for in a model of layered dielectrics. Each charge has the lowest form that a search found near that site with the charge kept at the defect. Where a level lies outside the stack's gap, one of its charges is only metastable, and may lie several eV over a form that gives its carrier to the bands. A layer's band edges are calculated apart, in the same functional on a k-mesh, and lined up by the potential at its inner atoms. They are the bulk material's, and lack a thin layer's confinement, though a monolayer's are those of the lone sheet. A crystal's have r²SCAN's shift from spin–orbit coupling, which nothing else has, and a glass's lie in the tails of its bands. Against 10 measured levels of dangling bonds at Si and SiC under SiO₂, HSE06 was 0.58 eV off on average (28% of the gap). That failed our check, as it did no better between like cases than predicting no change. On Si its +1/0 levels were on average 0.31 eV too low (28%), and its 0/−1 levels 0.13 eV too high (12%). On SiC those of a C adatom over a second-layer C, which may not be the measured centre, were 2.01 eV too high (62%). Against 46 measured levels of main-group defects in bulk crystals, placed in the middle of such stacks' channels, HSE06 gave a value for 43, and was 0.13 eV off on average (7% of the gap). That missed our marks, but beat predicting no change between like cases. Against 24 measured levels of transition metals placed likewise, HSE06 was 0.18 eV off on average (13% of the gap). That passed our check. Against 9 measured levels in insulators, which are less surely assigned, HSE06 gave a value for 7, and was 0.54 eV off on average (8% of the insulator's calculated gap), mostly too low. That missed our marks, but beat predicting no change between like cases. Against 36 measured valence offsets at insulators, HSE06 was 0.73 eV off on average (36% of their size), mostly too low. That missed our marks, but beat predicting no change between like cases. HSE06's isotropic hyperfine couplings were a median of 22% from 9 measured ones. That missed our marks, but beat predicting no change between like cases."], "members": [{"member": "0.2 Å into the Si from interface 1, Si(001) under Si₂N₂O (at N134, which was bonded to three Si)", "note": "In HSE06's charge +1 a neighbouring O has moved into the vacant site and left its own, which makes another defect. So a level between such a charge and another joins two different defects.", "HSE06": 0.76, "HISS": 1.08, "TASK": 0.51, "r²SCAN": 0.53}, {"member": "0.4 Å into the amorphous Si₂N₂O from interface 1, Si(001) under Si₂N₂O (at N128, which was bonded to three Si)", "note": "In HSE06 these two charges are never the lowest together.", "HSE06": 1.0, "HISS": 1.32, "TASK": 0.98, "r²SCAN": 0.75}, {"member": "1.4 Å into the amorphous Si₂N₂O from interface 1, Si(001) under Si₂N₂O (at N159, which was bonded to three Si)", "note": "In HSE06 these two charges are never the lowest together. In HSE06 these atoms have left their sites in the clean stack, by up to 2.5 Å: in charge −1, Si199. The energies and levels of such a charge include that rearrangement.", "HSE06": 0.84, "HISS": 1.25, "TASK": 0.66, "r²SCAN": 0.65}, {"member": "2.4 Å into the amorphous Si₂N₂O from interface 1, Si(001) under Si₂N₂O (at N141, which was bonded to three Si)", "note": "In HSE06 these two charges are never the lowest together. In HSE06's charge +1 a neighbouring O has moved into the vacant site and left its own, which makes another defect. So a level between such a charge and another joins two different defects.", "HSE06": 0.8, "HISS": 1.08, "TASK": 0.58, "r²SCAN": 0.58}, {"member": "3.3 Å into the amorphous Si₂N₂O from interface 1, Si(001) under Si₂N₂O (at N121, which was bonded to three Si)", "note": "In charge +1 the atoms ended in different forms in HSE06 and r²SCAN, so part of their difference is one of structure.", "HSE06": 1.04, "HISS": 1.37, "TASK": 0.96, "r²SCAN": 0.82}, {"member": "4.3 Å into the amorphous Si₂N₂O from interface 1, Si(001) under Si₂N₂O (at N153, which was bonded to three Si)", "HSE06": 1.05, "HISS": 1.35, "TASK": 0.9, "r²SCAN": 0.82}], "agreement": {"margin": 0.05, "HISS against HSE06": {"on_each_member's_sign": {"agree": 6, "disagree": 0}, "on_each_pair's_order": {"agree": 10, "disagree": 0, "too_close_to_tell": 5}, "mean_difference": 0.327, "mean_absolute_difference_as_percent_of_the_mean_size": 35.7, "mean_absolute_difference_in_changes_between_members_as_percent_of_their_mean_size": 31.8}, "TASK against HSE06": {"on_each_member's_sign": {"agree": 6, "disagree": 0}, "on_each_pair's_order": {"agree": 10, "disagree": 0, "too_close_to_tell": 5}, "mean_difference": -0.15, "mean_absolute_difference_as_percent_of_the_mean_size": 16.4, "mean_absolute_difference_in_changes_between_members_as_percent_of_their_mean_size": 68.7}, "r²SCAN against HSE06": {"on_each_member's_sign": {"agree": 6, "disagree": 0}, "on_each_pair's_order": {"agree": 10, "disagree": 0, "too_close_to_tell": 5}, "mean_difference": -0.223, "mean_absolute_difference_as_percent_of_the_mean_size": 24.4, "mean_absolute_difference_in_changes_between_members_as_percent_of_their_mean_size": 14.6}}}, {"quantity": "the formation energy of charge +1, in eV, with atoms exchanged with their elements and the Fermi level at the valence edge of Si", "methods_and_checks": ["Plane-wave PAW DFT, with waves that fade out about a cutoff of 510 eV and end at 561, the one k-point (¼, ¼, ¼) and 0.01 eV of Gaussian smearing. The meta-GGA r²SCAN and the screened hybrid HSE06 each relaxed all the atoms, at a fixed lattice. Each cell is a periodic stack of 200 to 350 atoms or so, and a charge's images are corrected for in a model of layered dielectrics. Each charge has the lowest form that a search found near that site with the charge kept at the defect. Where a level lies outside the stack's gap, one of its charges is only metastable, and may lie several eV over a form that gives its carrier to the bands. A layer's band edges are calculated apart, in the same functional on a k-mesh, and lined up by the potential at its inner atoms. They are the bulk material's, and lack a thin layer's confinement, though a monolayer's are those of the lone sheet. A crystal's have r²SCAN's shift from spin–orbit coupling, which nothing else has, and a glass's lie in the tails of its bands. Against 10 measured levels of dangling bonds at Si and SiC under SiO₂, HSE06 was 0.58 eV off on average (28% of the gap). That failed our check, as it did no better between like cases than predicting no change. On Si its +1/0 levels were on average 0.31 eV too low (28%), and its 0/−1 levels 0.13 eV too high (12%). On SiC those of a C adatom over a second-layer C, which may not be the measured centre, were 2.01 eV too high (62%). Against 46 measured levels of main-group defects in bulk crystals, placed in the middle of such stacks' channels, HSE06 gave a value for 43, and was 0.13 eV off on average (7% of the gap). That missed our marks, but beat predicting no change between like cases. Against 24 measured levels of transition metals placed likewise, HSE06 was 0.18 eV off on average (13% of the gap). That passed our check. Against 9 measured levels in insulators, which are less surely assigned, HSE06 gave a value for 7, and was 0.54 eV off on average (8% of the insulator's calculated gap), mostly too low. That missed our marks, but beat predicting no change between like cases. Against 36 measured valence offsets at insulators, HSE06 was 0.73 eV off on average (36% of their size), mostly too low. That missed our marks, but beat predicting no change between like cases. HSE06's isotropic hyperfine couplings were a median of 22% from 9 measured ones. That missed our marks, but beat predicting no change between like cases."], "members": [{"member": "0.2 Å into the Si from interface 1, Si(001) under Si₂N₂O (at N134, which was bonded to three Si)", "note": "In HSE06's charge +1 a neighbouring O has moved into the vacant site and left its own, which makes another defect. So a level between such a charge and another joins two different defects.", "HSE06": 3.17, "HISS": 3.35, "r²SCAN": 3.59}, {"member": "0.4 Å into the amorphous Si₂N₂O from interface 1, Si(001) under Si₂N₂O (at N128, which was bonded to three Si)", "HSE06": 1.24, "HISS": 1.49, "r²SCAN": 1.77}, {"member": "1.4 Å into the amorphous Si₂N₂O from interface 1, Si(001) under Si₂N₂O (at N159, which was bonded to three Si)", "note": "In HSE06 these atoms have left their sites in the clean stack, by up to 2.5 Å: in charge −1, Si199. The energies and levels of such a charge include that rearrangement.", "HSE06": 1.71, "HISS": 1.82, "r²SCAN": 2.22}, {"member": "2.4 Å into the amorphous Si₂N₂O from interface 1, Si(001) under Si₂N₂O (at N141, which was bonded to three Si)", "note": "In HSE06's charge +1 a neighbouring O has moved into the vacant site and left its own, which makes another defect. So a level between such a charge and another joins two different defects.", "HSE06": 2.43, "HISS": 2.61, "r²SCAN": 2.87}, {"member": "3.3 Å into the amorphous Si₂N₂O from interface 1, Si(001) under Si₂N₂O (at N121, which was bonded to three Si)", "note": "In charge +1 the atoms ended in different forms in HSE06 and r²SCAN, so part of their difference is one of structure.", "HSE06": 3.87, "HISS": 4.11, "r²SCAN": 4.27}, {"member": "4.3 Å into the amorphous Si₂N₂O from interface 1, Si(001) under Si₂N₂O (at N153, which was bonded to three Si)", "HSE06": 3.17, "HISS": 3.38, "r²SCAN": 3.56}], "agreement": {"margin": 0.05, "all methods": {"on_each_member's_sign": {"agree": 6, "disagree": 0}, "on_each_pair's_order": {"agree": 14, "disagree": 0, "too_close_to_tell": 1}}, "HISS against HSE06": {"on_each_member's_sign": {"agree": 6, "disagree": 0}, "on_each_pair's_order": {"agree": 14, "disagree": 0, "too_close_to_tell": 1}, "mean_difference": 0.195, "mean_absolute_difference_as_percent_of_the_mean_size": 7.5, "mean_absolute_difference_in_changes_between_members_as_percent_of_their_mean_size": 5.0}, "r²SCAN against HSE06": {"on_each_member's_sign": {"agree": 6, "disagree": 0}, "on_each_pair's_order": {"agree": 14, "disagree": 0, "too_close_to_tell": 1}, "mean_difference": 0.448, "mean_absolute_difference_as_percent_of_the_mean_size": 17.3, "mean_absolute_difference_in_changes_between_members_as_percent_of_their_mean_size": 5.7}}}, {"quantity": "the formation energy of charge 0, in eV, with atoms exchanged with their elements", "methods_and_checks": ["Plane-wave PAW DFT, with waves that fade out about a cutoff of 510 eV and end at 561, the one k-point (¼, ¼, ¼) and 0.01 eV of Gaussian smearing. The meta-GGA r²SCAN and the screened hybrid HSE06 each relaxed all the atoms, at a fixed lattice. Each cell is a periodic stack of 200 to 350 atoms or so, and a charge's images are corrected for in a model of layered dielectrics. Each charge has the lowest form that a search found near that site with the charge kept at the defect. Where a level lies outside the stack's gap, one of its charges is only metastable, and may lie several eV over a form that gives its carrier to the bands. A layer's band edges are calculated apart, in the same functional on a k-mesh, and lined up by the potential at its inner atoms. They are the bulk material's, and lack a thin layer's confinement, though a monolayer's are those of the lone sheet. A crystal's have r²SCAN's shift from spin–orbit coupling, which nothing else has, and a glass's lie in the tails of its bands. Against 10 measured levels of dangling bonds at Si and SiC under SiO₂, HSE06 was 0.58 eV off on average (28% of the gap). That failed our check, as it did no better between like cases than predicting no change. On Si its +1/0 levels were on average 0.31 eV too low (28%), and its 0/−1 levels 0.13 eV too high (12%). On SiC those of a C adatom over a second-layer C, which may not be the measured centre, were 2.01 eV too high (62%). Against 46 measured levels of main-group defects in bulk crystals, placed in the middle of such stacks' channels, HSE06 gave a value for 43, and was 0.13 eV off on average (7% of the gap). That missed our marks, but beat predicting no change between like cases. Against 24 measured levels of transition metals placed likewise, HSE06 was 0.18 eV off on average (13% of the gap). That passed our check. Against 9 measured levels in insulators, which are less surely assigned, HSE06 gave a value for 7, and was 0.54 eV off on average (8% of the insulator's calculated gap), mostly too low. That missed our marks, but beat predicting no change between like cases. Against 36 measured valence offsets at insulators, HSE06 was 0.73 eV off on average (36% of their size), mostly too low. That missed our marks, but beat predicting no change between like cases. HSE06's isotropic hyperfine couplings were a median of 22% from 9 measured ones. That missed our marks, but beat predicting no change between like cases."], "members": [{"member": "0.2 Å into the Si from interface 1, Si(001) under Si₂N₂O (at N134, which was bonded to three Si)", "note": "In HSE06's charge +1 a neighbouring O has moved into the vacant site and left its own, which makes another defect. So a level between such a charge and another joins two different defects.", "HSE06": 3.83, "HISS": 4.17, "r²SCAN": 3.93}, {"member": "0.4 Å into the amorphous Si₂N₂O from interface 1, Si(001) under Si₂N₂O (at N128, which was bonded to three Si)", "HSE06": 2.8, "HISS": 3.03, "r²SCAN": 2.85}, {"member": "1.4 Å into the amorphous Si₂N₂O from interface 1, Si(001) under Si₂N₂O (at N159, which was bonded to three Si)", "note": "In HSE06 these atoms have left their sites in the clean stack, by up to 2.5 Å: in charge −1, Si199. The energies and levels of such a charge include that rearrangement.", "HSE06": 3.48, "HISS": 3.82, "r²SCAN": 3.57}, {"member": "2.4 Å into the amorphous Si₂N₂O from interface 1, Si(001) under Si₂N₂O (at N141, which was bonded to three Si)", "note": "In HSE06's charge +1 a neighbouring O has moved into the vacant site and left its own, which makes another defect. So a level between such a charge and another joins two different defects.", "HSE06": 4.1, "HISS": 4.52, "r²SCAN": 4.19}, {"member": "3.3 Å into the amorphous Si₂N₂O from interface 1, Si(001) under Si₂N₂O (at N121, which was bonded to three Si)", "note": "In charge +1 the atoms ended in different forms in HSE06 and r²SCAN, so part of their difference is one of structure.", "HSE06": 4.42, "HISS": 4.85, "r²SCAN": 4.49}, {"member": "4.3 Å into the amorphous Si₂N₂O from interface 1, Si(001) under Si₂N₂O (at N153, which was bonded to three Si)", "HSE06": 3.47, "HISS": 3.89, "r²SCAN": 3.55}], "agreement": {"margin": 0.05, "all methods": {"on_each_member's_sign": {"agree": 6, "disagree": 0}, "on_each_pair's_order": {"agree": 14, "disagree": 0, "too_close_to_tell": 1}}, "HISS against HSE06": {"on_each_member's_sign": {"agree": 6, "disagree": 0}, "on_each_pair's_order": {"agree": 14, "disagree": 0, "too_close_to_tell": 1}, "mean_difference": 0.363, "mean_absolute_difference_as_percent_of_the_mean_size": 9.9, "mean_absolute_difference_in_changes_between_members_as_percent_of_their_mean_size": 12.8}, "r²SCAN against HSE06": {"on_each_member's_sign": {"agree": 6, "disagree": 0}, "on_each_pair's_order": {"agree": 14, "disagree": 0, "too_close_to_tell": 1}, "mean_difference": 0.08, "mean_absolute_difference_as_percent_of_the_mean_size": 2.2, "mean_absolute_difference_in_changes_between_members_as_percent_of_their_mean_size": 3.1}}}, {"quantity": "the formation energy of charge −1, in eV, with atoms exchanged with their elements and the Fermi level at the valence edge of Si", "methods_and_checks": ["Plane-wave PAW DFT, with waves that fade out about a cutoff of 510 eV and end at 561, the one k-point (¼, ¼, ¼) and 0.01 eV of Gaussian smearing. The meta-GGA r²SCAN and the screened hybrid HSE06 each relaxed all the atoms, at a fixed lattice. Each cell is a periodic stack of 200 to 350 atoms or so, and a charge's images are corrected for in a model of layered dielectrics. Each charge has the lowest form that a search found near that site with the charge kept at the defect. Where a level lies outside the stack's gap, one of its charges is only metastable, and may lie several eV over a form that gives its carrier to the bands. A layer's band edges are calculated apart, in the same functional on a k-mesh, and lined up by the potential at its inner atoms. They are the bulk material's, and lack a thin layer's confinement, though a monolayer's are those of the lone sheet. A crystal's have r²SCAN's shift from spin–orbit coupling, which nothing else has, and a glass's lie in the tails of its bands. Against 10 measured levels of dangling bonds at Si and SiC under SiO₂, HSE06 was 0.58 eV off on average (28% of the gap). That failed our check, as it did no better between like cases than predicting no change. On Si its +1/0 levels were on average 0.31 eV too low (28%), and its 0/−1 levels 0.13 eV too high (12%). On SiC those of a C adatom over a second-layer C, which may not be the measured centre, were 2.01 eV too high (62%). Against 46 measured levels of main-group defects in bulk crystals, placed in the middle of such stacks' channels, HSE06 gave a value for 43, and was 0.13 eV off on average (7% of the gap). That missed our marks, but beat predicting no change between like cases. Against 24 measured levels of transition metals placed likewise, HSE06 was 0.18 eV off on average (13% of the gap). That passed our check. Against 9 measured levels in insulators, which are less surely assigned, HSE06 gave a value for 7, and was 0.54 eV off on average (8% of the insulator's calculated gap), mostly too low. That missed our marks, but beat predicting no change between like cases. Against 36 measured valence offsets at insulators, HSE06 was 0.73 eV off on average (36% of their size), mostly too low. That missed our marks, but beat predicting no change between like cases. HSE06's isotropic hyperfine couplings were a median of 22% from 9 measured ones. That missed our marks, but beat predicting no change between like cases."], "members": [{"member": "0.2 Å into the Si from interface 1, Si(001) under Si₂N₂O (at N134, which was bonded to three Si)", "note": "In HSE06's charge +1 a neighbouring O has moved into the vacant site and left its own, which makes another defect. So a level between such a charge and another joins two different defects.", "HSE06": 4.59, "HISS": 5.24, "r²SCAN": 4.46}, {"member": "0.4 Å into the amorphous Si₂N₂O from interface 1, Si(001) under Si₂N₂O (at N128, which was bonded to three Si)", "HSE06": 3.8, "HISS": 4.35, "r²SCAN": 3.6}, {"member": "1.4 Å into the amorphous Si₂N₂O from interface 1, Si(001) under Si₂N₂O (at N159, which was bonded to three Si)", "note": "In HSE06 these atoms have left their sites in the clean stack, by up to 2.5 Å: in charge −1, Si199. The energies and levels of such a charge include that rearrangement.", "HSE06": 4.32, "HISS": 5.06, "r²SCAN": 4.22}, {"member": "2.4 Å into the amorphous Si₂N₂O from interface 1, Si(001) under Si₂N₂O (at N141, which was bonded to three Si)", "note": "In HSE06's charge +1 a neighbouring O has moved into the vacant site and left its own, which makes another defect. So a level between such a charge and another joins two different defects.", "HSE06": 4.9, "HISS": 5.61, "r²SCAN": 4.77}, {"member": "3.3 Å into the amorphous Si₂N₂O from interface 1, Si(001) under Si₂N₂O (at N121, which was bonded to three Si)", "note": "In charge +1 the atoms ended in different forms in HSE06 and r²SCAN, so part of their difference is one of structure.", "HSE06": 5.46, "HISS": 6.23, "r²SCAN": 5.31}, {"member": "4.3 Å into the amorphous Si₂N₂O from interface 1, Si(001) under Si₂N₂O (at N153, which was bonded to three Si)", "HSE06": 4.52, "HISS": 5.25, "r²SCAN": 4.37}], "agreement": {"margin": 0.05, "all methods": {"on_each_member's_sign": {"agree": 6, "disagree": 0}, "on_each_pair's_order": {"agree": 14, "disagree": 0, "too_close_to_tell": 1}}, "HISS against HSE06": {"on_each_member's_sign": {"agree": 6, "disagree": 0}, "on_each_pair's_order": {"agree": 14, "disagree": 0, "too_close_to_tell": 1}, "mean_difference": 0.692, "mean_absolute_difference_as_percent_of_the_mean_size": 15.0, "mean_absolute_difference_in_changes_between_members_as_percent_of_their_mean_size": 13.7}, "r²SCAN against HSE06": {"on_each_member's_sign": {"agree": 6, "disagree": 0}, "on_each_pair's_order": {"agree": 15, "disagree": 0}, "mean_difference": -0.143, "mean_absolute_difference_as_percent_of_the_mean_size": 3.1, "mean_absolute_difference_in_changes_between_members_as_percent_of_their_mean_size": 5.7}}}, {"quantity": "the level +1/−1, in eV over the valence edge of Si", "methods_and_checks": ["Plane-wave PAW DFT, with waves that fade out about a cutoff of 510 eV and end at 561, the one k-point (¼, ¼, ¼) and 0.01 eV of Gaussian smearing. The meta-GGA r²SCAN and the screened hybrid HSE06 each relaxed all the atoms, at a fixed lattice. Each cell is a periodic stack of 200 to 350 atoms or so, and a charge's images are corrected for in a model of layered dielectrics. Each charge has the lowest form that a search found near that site with the charge kept at the defect. Where a level lies outside the stack's gap, one of its charges is only metastable, and may lie several eV over a form that gives its carrier to the bands. A layer's band edges are calculated apart, in the same functional on a k-mesh, and lined up by the potential at its inner atoms. They are the bulk material's, and lack a thin layer's confinement, though a monolayer's are those of the lone sheet. A crystal's have r²SCAN's shift from spin–orbit coupling, which nothing else has, and a glass's lie in the tails of its bands. Against 10 measured levels of dangling bonds at Si and SiC under SiO₂, HSE06 was 0.58 eV off on average (28% of the gap). That failed our check, as it did no better between like cases than predicting no change. On Si its +1/0 levels were on average 0.31 eV too low (28%), and its 0/−1 levels 0.13 eV too high (12%). On SiC those of a C adatom over a second-layer C, which may not be the measured centre, were 2.01 eV too high (62%). Against 46 measured levels of main-group defects in bulk crystals, placed in the middle of such stacks' channels, HSE06 gave a value for 43, and was 0.13 eV off on average (7% of the gap). That missed our marks, but beat predicting no change between like cases. Against 24 measured levels of transition metals placed likewise, HSE06 was 0.18 eV off on average (13% of the gap). That passed our check. Against 9 measured levels in insulators, which are less surely assigned, HSE06 gave a value for 7, and was 0.54 eV off on average (8% of the insulator's calculated gap), mostly too low. That missed our marks, but beat predicting no change between like cases. Against 36 measured valence offsets at insulators, HSE06 was 0.73 eV off on average (36% of their size), mostly too low. That missed our marks, but beat predicting no change between like cases. HSE06's isotropic hyperfine couplings were a median of 22% from 9 measured ones. That missed our marks, but beat predicting no change between like cases."], "members": [{"member": "0.4 Å into the amorphous Si₂N₂O from interface 1, Si(001) under Si₂N₂O (at N128, which was bonded to three Si)", "HSE06": 1.28, "HISS": 1.43, "TASK": 1.12, "r²SCAN": 0.92}, {"member": "1.4 Å into the amorphous Si₂N₂O from interface 1, Si(001) under Si₂N₂O (at N159, which was bonded to three Si)", "note": "In HSE06 these atoms have left their sites in the clean stack, by up to 2.5 Å: in charge −1, Si199. The energies and levels of such a charge include that rearrangement.", "HSE06": 1.31, "HISS": 1.62, "TASK": 1.08, "r²SCAN": 1.0}, {"member": "2.4 Å into the amorphous Si₂N₂O from interface 1, Si(001) under Si₂N₂O (at N141, which was bonded to three Si)", "note": "In HSE06's charge +1 a neighbouring O has moved into the vacant site and left its own, which makes another defect. So a level between such a charge and another joins two different defects.", "HSE06": 1.24, "HISS": 1.5, "TASK": 0.98, "r²SCAN": 0.95}], "agreement": {"margin": 0.05, "HISS against HSE06": {"on_each_member's_sign": {"agree": 3, "disagree": 0}, "on_each_pair's_order": {"agree": 1, "disagree": 0, "too_close_to_tell": 2}, "mean_difference": 0.24, "mean_absolute_difference_as_percent_of_the_mean_size": 18.8, "mean_absolute_difference_in_changes_between_members_as_percent_of_their_mean_size": null}, "TASK against HSE06": {"on_each_member's_sign": {"agree": 3, "disagree": 0}, "on_each_pair's_order": {"agree": 1, "disagree": 0, "too_close_to_tell": 2}, "mean_difference": -0.217, "mean_absolute_difference_as_percent_of_the_mean_size": 17.0, "mean_absolute_difference_in_changes_between_members_as_percent_of_their_mean_size": null}, "r²SCAN against HSE06": {"on_each_member's_sign": {"agree": 3, "disagree": 0}, "on_each_pair's_order": {"agree": 0, "disagree": 0, "too_close_to_tell": 3}, "mean_difference": -0.32, "mean_absolute_difference_as_percent_of_the_mean_size": 25.1, "mean_absolute_difference_in_changes_between_members_as_percent_of_their_mean_size": null}}}]}